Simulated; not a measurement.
{"formula": "Mn3SiS2F6", "space_group": "C2", "property": "orbital make-up of the electronic states", "method": {"name": "r²SCAN+U (U = 1.7 eV on Mn), with Löwdin's projections of the states", "program": "our DFT code", "known_error": "In our tests on eleven compounds of Cr to Ni, VASP's U, which acts on other orbitals than our DFT code's, gave the d states 1 to 9 points more of the valence edge, in one made the lowest empty state another band's, and moved the d states' centre up by up to 0.4 eV and the anion's p down by up to 0.6 in the five where those were compared, while another choice of orbitals often changes a share by 10 to 60% of itself."}, "notes": ["Our DFT code projects the states on free atoms' orbitals, made orthogonal by Löwdin's method, and our own script averages over energy, so counts and shares are approximate.", "A shell's centre is the mean energy of the middle 80% of its filled states, over all its element's atoms, and its marks are the means around their 10% and 90% points. Its count includes its share of the bonds, so a formally empty shell has one too.", "What a shell has below the lowest energy that is counted, as in the 2s bands of N, O and F, is left out, so its count can be short.", "Energies are from the valence-band top, and states are counted down to −12 eV. A shell may have gaps between its marks, so its centre is a mean and needn't be a level. Weight in a distant band can pull a mark far out, and the centre too.", "The U lowers the filled states of the shell that it acts on and raises the empty ones, so these figures depend on its size.", "The shares of the highest filled and the lowest empty state are means over any states that are degenerate with them. Those within 0.3 eV can differ, since a flatter band nearby can outweigh that state.", "The remaining notes are on the crystal's structure and ground state.", "In our tests on five chlorides and bromides, the gap in r²SCAN with a U was up to 1.5 eV too narrow. We have tested no fluoride, whose gap may be several eV too narrow.", "r²SCAN+U can choose the wrong magnetic order, or give one to a crystal that really has none."], "caution": "Some of these results are doubtful; see the notes after them.", "structure": {"cell": {"a": 12.773, "b": 6.106, "c": 4.381, "beta": 94.23}, "sites": [["Mn", "2a", 0, 0, 0], ["Mn", "4c", 0.2402, 0.1722, 0.7334], ["Si", "2b", 0, 0.5191, 0.5], ["S", "4c", 0.1829, 0.0309, 0.2181], ["F", "4c", 0.0531, 0.7182, 0.7335], ["F", "4c", 0.0545, 0.3184, 0.7317], ["F", "4c", 0.1086, 0.518, 0.3042]], "relaxed_in": "r²SCAN+U (U = 1.7 eV on Mn)", "starting_structure": "a calculated one from the Open Quantum Materials Database"}, "values": {"filled_shells": {"Mn 3d": {"electrons_per_atom": 5.2, "centre_eV": -3.08, "lower_mark_eV": -4.6, "upper_mark_eV": -1.2}, "Si 3p": {"electrons_per_atom": 0.6, "centre_eV": -7.68, "lower_mark_eV": -8.0, "upper_mark_eV": -5.5}, "S 3p": {"electrons_per_atom": 5.2, "centre_eV": -1.94, "lower_mark_eV": -4.2, "upper_mark_eV": -0.5}, "F 2p": {"electrons_per_atom": 5.7, "centre_eV": -5.53, "lower_mark_eV": -8.1, "upper_mark_eV": -3.7}}, "shares_within_0.3_eV_of_the_valence_band_top_percent": {"S 3p": 66, "Mn 3d": 28, "F 2p": 2, "the rest": 4}, "shares_within_0.3_eV_of_the_conduction_band_bottom_percent": {"Mn 3d": 44, "S 3p": 3, "F 2p": 2, "the rest": 51}, "shares_of_the_highest_filled_state_percent": {"S 3p": 68, "Mn 3d": 28, "F 2p": 1, "the rest": 4}, "shares_of_the_lowest_empty_state_percent": {"Mn 3d": 28, "S 3p": 2, "F 2p": 1, "the rest": 69}}, "ground_state": {"method": "r²SCAN+U", "program": "our DFT code", "energy_above_hull_meV_per_atom": 59, "magnetic_order": "antiferromagnetic"}, "notes_on_the_results": {"notes": ["The rest of the states lies in shells that aren't named, such as most elements' outer s, or in no orbital, as between the atoms. At the conduction-band bottom it is so large that the named shells are a poor description. Most metals' empty p shells aren't projected on, so their neighbours' counts and shares take in part of that weight.", "The remaining notes are on the crystal's structure and ground state.", "The crystal's relaxation began in space group P-3m1 with 12 atoms in the primitive cell, and didn't keep that symmetry."]}, "run_times": {"this_property": ["Our DFT code, r²SCAN+U single point with density of states (24 atoms, 72 k-points, 585-point k-mesh for the density of states, spin-polarised): 5.6 min on 16 vCPUs (Intel Xeon)."]}}